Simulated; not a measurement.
{"formula": "Cs3Bi2Br9", "space_group": "P-3m1", "property": "relaxed structure and formation energy", "method": {"name": "r²SCAN+rVV10", "program": "dft", "known_error": "On compounds with a large volume per atom in our tests, it missed measured formation enthalpies by 0.06 eV per atom and volumes by 1.7% on average. Its competing phases and elements may have used any of our builds. Put on one zero, their energies agreed within 0.13 meV per atom in nine of ten, but about one magnetic run in fifty ended in another state."}, "notes": ["The values with spin–orbit coupling rest on a further run, with no atom moved. All the others leave it out. In our tests on four compounds of Pb, formation energies lay 0.12 eV per atom below measured enthalpies on average without the coupling, and 0.03 below with it.", "The hull is built from a list of measured and predicted phases of these elements, in the same method. Most of those were relaxed by a learned potential and then loosely by DFT, which in a few left the potential's cell as it was.", "Without spin–orbit coupling, which lowers free atoms of Tl, Pb, Bi and Po, the cohesive energy is too high.", "A label such as Cs1 counts that element's sites, in the structure's order.", "The formation energy is relative to bcc Cs, rhombohedral Bi and solid Br₂.", "Without spin–orbit coupling, the gap in r²SCAN+rVV10 of a compound of Pb, Bi or Po can be far wider than the real one, as it is in PbTe and Bi₂Te₃.", "With spin–orbit coupling a gap in r²SCAN+rVV10 is usually too narrow, so it needn't be nearer the real one than the gap without."], "caution": "Some of these results are doubtful; see the notes after them.", "values": {"formation_energy_eV_per_atom": -1.423, "energy_above_hull_meV_per_atom": 0, "cohesive_energy_eV_per_atom": 2.91, "band_gap_eV": 2.76, "gap_is_direct": false, "least_direct_gap_eV": 2.78, "density_g_per_cm3": 4.82, "volume_Å3_per_atom": 37.79, "magnetic_order": "none", "formation_energy_with_spin_orbit_eV_per_atom": -1.372, "band_gap_with_spin_orbit_eV": 1.91, "least_direct_gap_with_spin_orbit_eV": 2.07, "dimensions_of_bonding": 3, "is_polar": false, "nearest_neighbours_Å": {"Bi–Br": 2.73, "Cs–Br": 3.93}, "neighbours": {"Cs1": "12 Br (6 at 3.95 and 6 at 4.02 Å) [CsBr₁₂ cuboctahedron]", "Cs2": "12 Br (3 at 3.93, 6 at 3.95 and 3 at 4.00 Å) [CsBr₁₂ cuboctahedron]", "Bi": "6 Br (3 at 2.73 and 3 at 2.96 Å) [BiBr₆ octahedron, angles 84 to 95°]", "Br1": "2 Bi at 2.96 Å (180° apart) and 4 Cs (2 at 3.95 and 2 at 4.00 Å)", "Br2": "1 Bi at 2.73 Å and 4 Cs (1 at 3.93, 2 at 3.95 and 1 at 4.02 Å)"}, "lowest_mixture_of_other_formulas": [{"formula": "Cs3BiBr6", "space_group": "P4_2/m", "share_of_atoms": 0.571, "formation_energy_eV_per_atom": -1.632, "structure_is_from": "OQMD"}, {"formula": "CsBi2Br7", "space_group": "P-1", "share_of_atoms": 0.429, "formation_energy_eV_per_atom": -1.1, "structure_is_from": "the Materials Project"}], "energy_above_that_mixture_meV_per_atom": -19}, "measured": ["Measured at an unlisted temperature: a = 7.972 Å and c = 9.867 Å (Lazarini, Acta Crystallographica B 33, 2961, 1977; COD 2106376). The relaxed volume is 2.6% smaller. In the measured cell, the relaxed fractional coordinates put every atom within 0.06 Å of its measured place.", "The measured optical gap is 2.58 eV, from a Tauc plot, at room temperature, by diffuse reflectance, on a powder, taken here to be of the form with space group P-3m1 (Krajewska et al., Chemical Science, 2021).", "Another published value of the optical gap is 2.84 eV, at the exciton peak, at room temperature, by spectroscopic ellipsometry, on a single crystal, taken here to be of the form with space group P-3m1 (Valastro et al., Advanced Optical Materials, 2024).", "The measured highest Raman-active phonon that isn't an LO mode is 191 cm⁻¹, at room temperature, by Raman scattering, on a powder (Samanta et al., arXiv:2302.00226, 2023).", "Measured: band gap 2.5 eV.", "Measured: density 4.65 g/cm³.", "Measured: optical gap 2.46 eV (layered vacancy-ordered perovskite, powder, UV-vis reflectance).", "Measured: optical gap 2.6 eV (trigonal layered perovskite derivative, powder, UV-vis diffuse reflectance).", "Measured: optical gap 2.58 eV (layered vacancy-ordered triple perovskite, powder, 300 K, diffuse reflectance).", "Measured: volume 38.79 Å³/atom (diffraction)."], "structure": {"cell": {"a": 7.896, "c": 9.798}, "sites": [["Cs", "1a", 0, 0, 0], ["Cs", "2d", "1/3", "2/3", 0.336], ["Bi", "2d", "1/3", "2/3", 0.8068], ["Br", "3e", 0.5, 0, 0], ["Br", "6i", 0.1638, 0.8362, 0.6593]], "relaxed_in": "r²SCAN+rVV10", "before_relaxation": {"source": "a measured one from the Crystallography Open Database", "space_group": "P-3m1", "cell": {"a": 7.972, "c": 9.867}, "sites": [["Cs", "1a", 0, 0, 0], ["Cs", "2d", "1/3", "2/3", 0.3331], ["Bi", "2d", "1/3", "2/3", 0.8082], ["Br", "3e", 0.5, 0, 0], ["Br", "6i", 0.1676, 0.8324, 0.6606]]}}, "notes_on_the_results": {"notes": ["A learned potential took the relaxation's first steps, and DFT finished it. Its relaxation looked for no distortion of lower symmetry, except any that an order of spins or orbitals brings. A separate calculation of its harmonic phonons, in the same method, gave an imaginary mode. That may mean that the crystal would distort at 0 K. These values are for the structure as given.", "Through its 6 Br, Bi shares corners with 3 Bi (Bi–Br–Bi 180°). That count leaves out Cs.", "Another structure of this formula, one built by analogy with a form of Cs₃Bi₂I₉, in space group P6_3/mmc, lies 4 meV per atom below the crystal, which counts as a tie, and its volume is about 2% smaller.", "The relaxed crystal is itself among the listed phases, one from the Materials Project, and the Materials Project or the COD lists a sample in its space group.", "No moments survive from a start with parallel spins.", "The band gap is indirect, from a point near k = (0.11, 0.11, 0) to Γ. At their nearest, the two edges' k-points lie 0.18 Å⁻¹ apart. The least direct gap lies at Γ. Here k is in the reciprocal axes of the conventional cell."]}, "run_times": {"relaxation_and_ground_state": ["r²SCAN+rVV10 single point, 2 runs (14 atoms, 18 k-points): 8 s and 19 s (spin-polarised) on 4 vCPUs (AMD EPYC).", "r²SCAN+rVV10 relaxation (14 atoms, 18 k-points, 8 steps): 33 s on 4 vCPUs (AMD EPYC).", "r²SCAN+rVV10 relaxation (14 atoms, 100 k-points, 2 steps): 8 s on 16 vCPUs (AMD EPYC).", "r²SCAN+rVV10 single point with band energies (14 atoms, 18 k-points, bands at 45 k-points): 17 s on 16 vCPUs (AMD EPYC).", "r²SCAN+rVV10 single point with band energies (14 atoms, 18 k-points, bands at 15 k-points): 10 s on 4 vCPUs (AMD EPYC).", "r²SCAN+rVV10+SOC single point with band energies, 2 runs (14 atoms, 18 k-points): 13 s (bands at 11 k-points) and 16 s (with a search for the band edges over many further k-points) on 16 vCPUs (AMD EPYC).", "Together these used 19 vCPU-minutes."]}}